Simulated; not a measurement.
{"formula": "CaYAgSe3", "space_group": "P2_1/m", "property": "Seebeck coefficient against doping and temperature", "of": {"carriers": "holes"}, "method": {"name": "Boltzmann equation at a constant relaxation time, on r²SCAN's bands with spin–orbit coupling and without rVV10", "program": "The DFT code and BoltzTraP2 26.3.1", "known_error": "In our only tests with gaps over 1 eV in r²SCAN, on three oxides and TiCoSb, whose gaps reach 2.2 eV, it fell short of all 14 measured coefficients, typically by a third. Our checks add no k-points between the lines that a note describes, so a value can occasionally be off by several times what they show, above all where many bands cross near an edge, as in a supercell."}, "notes": ["Each mass is that of one parabolic band with as many holes and the same conductivity or Seebeck coefficient. Those are of the holes alone, and count the undoped crystal's own among them.", "While one sign of carrier conducts, the coefficient depends on how the relaxation time changes with energy, and not on its length. The second set of values has scattering in proportion to the density of states, which in doped crystals missed measurements by more, nearly always falling short, and sometimes had the wrong sign.", "The highest power factor is sought among the dopings of 10¹⁷ to 10²¹ per cm³ that give the coefficient the carriers' own sign, and leave the Fermi level within 0.5 eV of the gap.", "Doping only moves the Fermi level in the static crystal's bands, which is crude at 10²¹ per cm³. Phonon drag and polarons are left out, and whether the crystal can be so doped or so heated isn't calculated.", "The remaining notes are on the crystal's structure and ground state.", "r²SCAN+rVV10 puts Cu's and Ag's filled d levels too high, so such a compound's gap is typically 0.6 to 1.1 eV too narrow, and can close."], "caution": "Some of these results are doubtful; see the notes after them.", "values": {"net_doping_per_cm3": [1e+18, 1e+19, 1e+20, 1e+21], "seebeck_coefficient_microvolt_per_K": {"300 K": [532, 336, 153, 18], "600 K": [611, 413, 218, 47], "900 K": [608, 453, 257, 80]}, "seebeck_coefficient_with_scattering_by_density_of_states_microvolt_per_K": {"300 K": [474, 280, 114, 22], "600 K": [571, 374, 186, 30], "900 K": [480, 419, 226, 45]}, "seebeck_coefficient_by_axis_microvolt_per_K": {"best conducting": {"300 K": [535, 339, 157, 18], "600 K": [615, 417, 222, 41], "900 K": [628, 453, 256, 69]}, "second": {"300 K": [520, 323, 138, -10], "600 K": [584, 386, 188, 77], "900 K": [456, 431, 238, 140]}, "third": {"300 K": [489, 292, 113, 63], "600 K": [599, 402, 221, 154], "900 K": [609, 524, 341, 193]}}, "conductivity_over_relaxation_time_1e18_per_ohm_m_s": {"300 K": [0.037, 0.37, 3.4, 21], "600 K": [0.031, 0.31, 2.9, 20], "900 K": [0.028, 0.26, 2.6, 19]}, "conductivity_over_relaxation_time_by_axis_1e18_per_ohm_m_s": {"best conducting": {"300 K": [0.093, 0.92, 8.7, 59], "600 K": [0.08, 0.8, 7.7, 54], "900 K": [0.071, 0.69, 6.7, 49]}, "second": {"300 K": [0.015, 0.15, 1.3, 3.2], "600 K": [0.011, 0.11, 0.98, 4.1], "900 K": [0.0094, 0.082, 0.77, 5.0]}, "third": {"300 K": [0.0031, 0.03, 0.22, 0.89], "600 K": [0.0019, 0.019, 0.17, 1.6], "900 K": [0.002, 0.019, 0.18, 2.3]}}, "undoped_seebeck_coefficient_microvolt_per_K": {"600 K": -304, "900 K": -244}, "undoped_seebeck_coefficient_with_scattering_by_density_of_states_microvolt_per_K": {"600 K": -755, "900 K": -528}, "undoped_seebeck_coefficient_by_axis_microvolt_per_K": {"best conducting": {"600 K": 44, "900 K": -6}, "second": {"600 K": -810, "900 K": -607}, "third": {"600 K": -725, "900 K": -435}}, "undoped_conductivity_over_relaxation_time_1e18_per_ohm_m_s": {"600 K": 0.00017, "900 K": 0.0096}, "undoped_conductivity_over_relaxation_time_by_axis_1e18_per_ohm_m_s": {"best conducting": {"600 K": 0.0003, "900 K": 0.017}, "second": {"600 K": 0.00019, "900 K": 0.01}, "third": {"600 K": 2.8e-05, "900 K": 0.0014}}, "undoped_carriers_of_each_sign_per_cm3": {"600 K": 1900000000000000.0, "900 K": 1.1e+17}, "fermi_level_below_the_valence_band_top_eV": {"300 K": [-0.09, -0.03, 0.04, 0.24], "600 K": [-0.25, -0.13, 0.0, 0.24], "900 K": [-0.42, -0.24, -0.05, 0.22]}, "conductivity_mass_in_electron_masses": {"300 K": [0.76, 0.77, 0.83, 1.3], "600 K": [0.91, 0.92, 0.96, 1.4], "900 K": [1.1, 1.1, 1.1, 1.5]}, "seebeck_mass_in_electron_masses": {"300 K": [1.3, 1.4, 1.4, 0.59], "600 K": [1.2, 1.2, 1.2, 0.79], "900 K": [1.1, 1.1, 1.1, 0.93]}, "highest_power_factor_over_relaxation_time_1e10_W_per_m_K2_s": {"300 K": 8.0, "600 K": 15, "900 K": 20}, "doping_at_that_power_factor_per_cm3": {"300 K": 1e+20, "600 K": 2e+20, "900 K": 3e+20}, "seebeck_coefficient_at_that_power_factor_microvolt_per_K": {"300 K": 156, "600 K": 174, "900 K": 180}, "gap_of_these_bands_eV": 1.07}, "structure": {"cell": {"a": 8.115, "b": 4.059, "c": 9.175, "beta": 103.33}, "sites": [["Ag", "2e", 0.0929, 0.25, 0.0829], ["Ca", "2e", 0.1997, 0.25, 0.7479], ["Y", "2e", 0.6772, 0.25, 0.6696], ["Se", "2e", 0.0844, 0.25, 0.3666], ["Se", "2e", 0.5744, 0.25, 0.3464], ["Se", "2e", 0.7276, 0.25, 0.9904]], "relaxed_in": "r²SCAN+rVV10", "starting_structure": "a calculated one from the Alexandria database"}, "ground_state": {"method": "r²SCAN+rVV10", "program": "dft", "energy_above_hull_meV_per_atom": 36, "magnetic_order": "none"}, "notes_on_the_results": {"notes": ["The undoped crystal's own electrons and holes change the coefficient by 10 μV/K or more up to 10¹⁸ per cm³ at 900 K, and the second set's often at heavier doping and lower temperature too. Those values hang on the gap, and on giving electrons and holes the same relaxation time. r²SCAN usually makes a gap too narrow. HSE06 gives these bands a gap of 1.52 eV.", "The bands have a gap of 1.07 eV, against a gap of 1.10 eV without spin–orbit coupling.", "Within 0.3 eV of their top, the valence bands have maxima at Γ (one valley).", "The sums count the calculated bands' states within 1.2 eV of the band edges, with BoltzTraP2's limit on the Fermi function's argument (fd._FD_XMAX) set to 60. For the second set, our script finds the mean squared velocity at each energy in bins of 0.005 meV, on up to eight randomly shifted k-meshes.", "BoltzTraP2 interpolated the bands from 450 k-points that symmetry leaves distinct, and misses further points near the edges by about 1 meV. The crystal's lattice planes lie up to 8.9 Å apart, so each k-point near a band edge was put on a line of 12 across the zone, at right angles to those planes. As a check, the sums were repeated with lines of half as many, and with a Fourier series that is smoother from one line to the next, each time with other random shifts. That changes the given tables of Seebeck coefficients and conductivities by 1% or less, with a coefficient's size taken as at least 86 μV/K and at most 500.", "The undoped values hang on the gap, and the coefficient above all on the assumption that electrons and holes have the same relaxation time. At 600 K they hold only for a perfect crystal, since a real one's defects can outnumber so few carriers. At 300 K so few carriers cross the gap that they aren't given.", "The values without an axis are for grains of all orientations side by side. In so low a symmetry the axes are the conductivity's principal ones, which are found anew at each doping and temperature. It can conduct under 5% as well along the third as it does at best, so the coefficient there is of little use, and a few carriers of the other sign can set it."]}, "run_times": {"this_property": ["r²SCAN single point, 2 runs (12 atoms): 13 s (36 k-points) and 27 s (144 k-points) on 4 vCPUs (AMD EPYC).", "r²SCAN single point with band energies (12 atoms, 36 k-points, bands at 93 k-points): 13 s on 16 vCPUs (AMD EPYC).", "r²SCAN single point with band energies (12 atoms, 36 k-points, bands at 22 k-points): 15 s on 4 vCPUs (AMD EPYC).", "r²SCAN+SOC single point with band energies, 3 runs (12 atoms, 36 k-points): from 41 s (bands at 46 k-points) to 2.9 min (bands at 165 k-points) on 16 vCPUs (Intel Xeon), summing to 5.2 min.", "r²SCAN+SOC single point with band energies (12 atoms, 36 k-points, bands at 175 k-points): 1.9 min on 16 vCPUs (Intel Xeon).", "BoltzTraP2, band interpolation and Boltzmann transport, 3 runs (12 atoms, 9 bands): from 5 s to 7 s (both of those: 450 irreducible k-points) on 4 vCPUs (AMD EPYC), summing to 18 s.", "BoltzTraP2, band interpolation and search for valleys (12 atoms, 9 bands, 281 irreducible k-points): 3 s on 4 vCPUs (AMD EPYC).", "Together these used 2.0 vCPU-hours."]}}